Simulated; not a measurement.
{"formula": "Sr2IrZn2", "space_group": "C2/m", "property": "plasma frequency and Fermi velocity", "method": {"name": "r²SCAN", "program": "The DFT code and BoltzTraP2 26.3.1", "known_error": "In our tests on 28 metals, its plasma frequencies missed the measured ones by 13% in the median and were mostly too high, most of all in the magnets Fe and FeSn, at 1.7 and 2.6 times the measured."}, "notes": ["BoltzTraP2 interpolated the bands from 4669 irreducible k-points. The sums over the Fermi surface are at 300 K, without spin–orbit coupling. The plasma frequency is Drude's, unscreened. All electrons are taken to have one mean free path λ, which isn't calculated. Correlations that make electrons heavier are left out."], "values": {"plasma_frequency_eV": 3.2, "rms_fermi_velocity_1e5_m_per_s": 4.71, "resistivity_times_mean_free_path_1e-16_ohm_m2": 24.1, "lowest_plasma_frequency_eV": 2.93, "highest_plasma_frequency_eV": 3.64, "resistivity_times_mean_free_path_along_best_axis_1e-16_ohm_m2": 19.4, "resistivity_times_mean_free_path_along_worst_axis_1e-16_ohm_m2": 28.2}, "structure": {"cell": {"a": 11.619, "b": 4.227, "c": 11.732, "beta": 114.59}, "sites": [["Sr", "4i", 0.0934, 0, 0.3822], ["Sr", "4i", 0.2969, 0, 0.8705], ["Ir", "4i", 0.4301, 0, 0.1884], ["Zn", "4i", 0.0349, 0, 0.9081], ["Zn", "4i", 0.3806, 0, 0.3718]], "relaxed_in": "r²SCAN", "starting_structure": "a calculated one from the Alexandria database"}, "ground_state": {"method": "r²SCAN", "program": "dft", "energy_above_hull_meV_per_atom": 33, "magnetic_order": "none"}, "notes_on_the_results": {"notes": ["The plasma frequency is 3.64 eV at 2° from c, 2.97 along b and 2.93 at 2° from the normal to the bc plane, with a root mean square of 3.20. On their own k-mesh, these sums have 0.46 states per eV and atom at the Fermi level.", "The resistivity times λ is 19.4 × 10⁻¹⁶ Ω m² at 8° from c, 26.7 along b and 28.2 at 8° from the normal to the bc plane, with a harmonic mean of 24.1.", "The remaining notes are on the crystal's structure and ground state.", "Another structure of this formula, one from Alexandria in space group C2/m too but with its atoms arranged differently, lies 27 meV per atom below the crystal."]}, "run_times": {"this_property": ["r²SCAN single point with band energies, 11 runs (10 atoms, 200 k-points): from 21 s (bands at 82 k-points) to 80 s (bands at 1,909 k-points) on 16 vCPUs, summing to 7.9 min.", "BoltzTraP2, band interpolation and Boltzmann transport, 4 runs (10 atoms): from 3 s (5 bands, 82 irreducible k-points) to 14 s (6 bands, 1,909 irreducible k-points) on 4 vCPUs (Intel Xeon), summing to 25 s.", "BoltzTraP2, band interpolation and Boltzmann transport (10 atoms, 6 bands, 4,669 irreducible k-points): 52 s on 32 vCPUs (Intel Xeon).", "Together these used 2.6 vCPU-hours."]}}